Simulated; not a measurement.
{"formula": "Ba3InZr2O9", "space_group": "P-3m1", "property": "magnetocrystalline anisotropy and orbital moments", "method": {"name": "r²SCAN with spin–orbit coupling, by second variation with a local stand-in for r²SCAN's exchange–correlation kernel in the spins' response", "program": "dft", "known_error": "On 20 ferromagnetic metals in our tests, given their measured structures and orders, it had the measured easy direction for 15 and the anisotropy constant within a factor of two for 10, but another order can reverse its sign."}, "notes": ["These values belong to the calculated collinear order, which may well not be the real one, and another order would have others.", "The finest k-mesh has 1,920 points, with 129 empty bands and a smearing of 0.1 eV.", "An element's sites are numbered as they come in the structure.", "The remaining notes are on the crystal's structure and ground state.", "r²SCAN can give a metal moments that are too large, or that the real one lacks, and can choose the wrong order."], "caution": "The crystal's structure or ground state is in some doubt; see the notes after the results.", "values": {"anisotropy_constant_MJ_per_m3": null}, "structure": {"cell": {"a": 5.969, "c": 7.325}, "sites": [["Ba", "1a", 0, 0, 0], ["Ba", "2d", "1/3", "2/3", 0.3382], ["In", "1b", 0, 0, 0.5], ["Zr", "2d", "1/3", "2/3", 0.8329], ["O", "3e", 0.5, 0, 0], ["O", "6i", 0.1695, 0.8305, 0.6709]], "relaxed_in": "r²SCAN", "starting_structure": "a calculated one from the Alexandria database"}, "ground_state": {"method": "r²SCAN", "program": "dft", "energy_above_hull_meV_per_atom": 45, "magnetic_order": "ferromagnetic", "kind_of_order_is_decided_in_this_method": false}, "notes_on_the_results": {"notes": ["None of the figures below is given as a value, since it is an oxide or a halide that comes out as a metal, which is often false and then spoils the anisotropy.", "Spin–orbit coupling is added to the collinear state by second variation. In r²SCAN the spin moments within atomic spheres are O1 0.09, O2 0.12 μB. The net spin moment gives μ₀M = 0.05 T.", "The spins come out lying in the plane at right angles to c. Along c they cost 0.0010 meV per magnetic atom more, so K = −0.0065 MJ/m³, to within about 0.0043 from the k-points and their smearing.", "Orbital moments within atomic spheres, in second variation, with the spins along c and then along a, and positive where parallel to the atom's spin: O2 0.002 and 0.002 μB.", "The remaining notes are on the crystal's structure and ground state.", "The magnetic order is undecided, since the lowest states are too close to rank with confidence.", "The ground state's Fermi level lies about 0.2 eV below a gap of about 4.6 eV, with 1 hole between them for every 15 atoms. The crystal's carriers and moments are those of holes in its anions' p bands. A functional without exact exchange spreads such holes too far, and so can a hybrid on the same symmetric structure. A real crystal would probably trap them, on single anions or in bonds between two, and not be a magnetic metal."]}, "run_times": {"this_property": ["r²SCAN single point with force-theorem magnetic anisotropy, 2 runs (15 atoms, 240 k-points, spin-polarised): 40 s and 2.0 min (1,920-point k-mesh for the non-self-consistent bands) on 16 vCPUs (AMD EPYC).", "pymatgen, Ewald sums of magnetic dipoles: 2 s on 4 vCPUs (AMD EPYC).", "Together these used 43 vCPU-minutes."]}}